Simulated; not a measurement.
{"formula": "Ca2Cu3AgSn4", "space_group": "P-4m2", "property": "electric field gradients and quadrupole couplings", "method": {"name": "r²SCAN", "program": "dft", "known_error": "In our tests on 74 crystals, 83 quadrupole couplings of various elements lay typically 10% from the measured ones, and within 25% four times in five, though small ones can be far off."}, "notes": ["The gradients are for atoms at rest. Vzz is the tensor's principal value of largest size. A coupling is the size of eQVzz/h, for the isotope's tabulated quadrupole moment Q (Stone, IAEA, INDC(NDS)-0833, 2021). A site's number counts its element's sites in the structure's order.", "Spin–orbit coupling is left out, which can move the gradients at and beside Sn. In our tests it moved some heavy elements' by next to nothing, and Bi's in Bi₂Se₃ by over half.", "The remaining notes are on the crystal's structure and ground state.", "r²SCAN puts grey tin, the reference for Sn, about 0.1 eV per atom too far below white tin, the metal (against the real difference in Mehl et al., arXiv:2010.07168). So a metal's formation energy can be about 0.1 eV too high for each Sn atom, as our fit to measured intermetallics also finds, with a wide scatter. That changes its energy above the hull only where elemental Sn is a competing phase."], "caution": "Some of these results are doubtful; see the notes after them.", "values": {"sites": {"Ca": {"Vzz_1e21_V_per_m2": 1.0, "asymmetry": 0.01, "isotope": "43Ca", "quadrupole_coupling_size_MHz": 0.991, "highest_NQR_line_MHz": 0.212}, "Cu1": {"Vzz_1e21_V_per_m2": -0.24, "asymmetry": 0.0, "Vzz_axis": "along c", "isotope": "63Cu", "quadrupole_coupling_size_MHz": 1.3, "highest_NQR_line_MHz": 0.649}, "Cu2": {"Vzz_1e21_V_per_m2": -1.19, "asymmetry": 0.01, "Vzz_axis": "along c (towards a neighbouring Sn)", "isotope": "63Cu", "quadrupole_coupling_size_MHz": 6.35, "highest_NQR_line_MHz": 3.18}, "Ag": {"Vzz_1e21_V_per_m2": -0.68, "asymmetry": 0.0}, "Sn1": {"Vzz_1e21_V_per_m2": -12.4, "asymmetry": 0.0}, "Sn2": {"Vzz_1e21_V_per_m2": -12.7, "asymmetry": 0.0}, "Sn3": {"Vzz_1e21_V_per_m2": -1.2, "asymmetry": 0.75}}}, "structure": {"cell": {"a": 4.457, "c": 10.974}, "sites": [["Ca", "2g", 0, 0.5, 0.2424], ["Cu", "1a", 0, 0, 0], ["Cu", "2g", 0, 0.5, 0.6326], ["Ag", "1b", 0.5, 0.5, 0], ["Sn", "1c", 0.5, 0.5, 0.5], ["Sn", "1d", 0, 0, 0.5], ["Sn", "2g", 0, 0.5, 0.8622]], "relaxed_in": "r²SCAN", "starting_structure": "a calculated one from the Alexandria database"}, "ground_state": {"method": "r²SCAN", "program": "dft", "energy_above_hull_meV_per_atom": 42, "magnetic_order": "none"}, "notes_on_the_results": {"notes": ["At Cu1, a coarser mesh of k-points changes the gradient by 21%.", "At Cu2, a coarser mesh of k-points changes the gradient by 14%.", "By Löwdin's projections, Cu1's d orbitals hold 9.76 electrons, and dxy + dx²−y² − (dxz + dyz)/2 − dz² is +0.01, with z along the axis of Vzz; Cu2's d orbitals hold 9.74 electrons, and dxy + dx²−y² − (dxz + dyz)/2 − dz² is 0.00, with z along the axis of Vzz. These counts move charge from anions to cations, so they compare only between sites with like neighbours, and to about 0.03 electron. A positive imbalance makes Vzz more positive, but uneven p orbitals, which aren't counted, often outweigh it.", "At Ca, Ag, Sn1, Sn2 and Sn3, a coarser mesh of k-points may change the gradient by up to a quarter, or by 0.04 × 10²¹ V/m² where it is small."]}, "run_times": {"this_property": ["r²SCAN single point with electric field gradients (10 atoms, 1,960 k-points): 35 s on 16 vCPUs (AMD EPYC).", "r²SCAN single point with electric field gradients (10 atoms, 784 k-points): 55 s on 4 vCPUs (AMD EPYC).", "r²SCAN single point (10 atoms, 384 k-points): 45 s on 4 vCPUs (AMD EPYC).", "Together these used 16 vCPU-minutes."]}}